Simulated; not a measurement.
{"formula": "Y2Pt4InSi3", "space_group": "P-4m2", "property": "relaxed structure and formation energy", "method": {"name": "r²SCAN", "program": "our DFT code", "known_error": "On alloys and other crystals with few anions or none in our tests, it missed measured formation enthalpies by 0.05 eV per atom and volumes by 1.5% on average. Its competing phases and elements may have used any of our builds. Put on one zero, their energies agreed within 0.13 meV per atom in nine of ten, but about one magnetic run in fifty ended in another state."}, "notes": ["A learned potential took the relaxation's first steps, and DFT finished it. No distortion of lower symmetry was looked for, except any that an order of spins or orbitals brings, so the crystal may be unstable against one.", "The values with spin–orbit coupling rest on a further run, with no atom moved. All the others leave it out. In our tests on six compounds, our DFT code and VASP differed by 0.01 eV per atom on average in the coupling's effect on the formation energy.", "The hull is built from a list of measured and predicted phases of these elements, in the same method. Most of those were relaxed by a learned potential and then loosely by DFT, which in a few left the potential's cell as it was.", "In our tests the cohesive energies of 22 transition metals missed by 0.4 eV per atom on average, and a compound carries its elements' errors in proportion.", "The states at the Fermi level are averaged over about 0.1 eV.", "A label such as Pt1 counts that element's sites, in the structure's order.", "The formation energy is relative to hcp Y (ferromagnetic in r²SCAN, unlike the real metal; the moments lower that metal by about 40 meV per Y atom), fcc Pt, tetragonal In and diamond Si.", "Our list of phases has no other structure of this formula, so none was compared."], "structure": {"cell": {"a": 4.154, "c": 10.53}, "sites": [["Y", "2g", 0, 0.5, 0.2398], ["Pt", "1a", 0, 0, 0], ["Pt", "1b", 0.5, 0.5, 0], ["Pt", "2g", 0, 0.5, 0.6532], ["In", "1c", 0.5, 0.5, 0.5], ["Si", "1d", 0, 0, 0.5], ["Si", "2g", 0, 0.5, 0.874]], "relaxed_in": "r²SCAN", "before_relaxation": {"source": "a calculated one from the Alexandria database", "space_group": "P-4m2", "cell": {"a": 4.234, "c": 10.343}, "sites": [["Y", "2g", 0, 0.5, 0.2415], ["Pt", "1a", 0, 0, 0], ["Pt", "1b", 0.5, 0.5, 0], ["Pt", "2g", 0, 0.5, 0.6512], ["In", "1c", 0.5, 0.5, 0.5], ["Si", "1d", 0, 0, 0.5], ["Si", "2g", 0, 0.5, 0.8771]]}}, "values": {"formation_energy_eV_per_atom": -1.062, "energy_above_hull_meV_per_atom": 66, "cohesive_energy_eV_per_atom": 5.8, "band_gap_eV": 0.0, "states_at_fermi_level_per_eV_per_atom": 0.49, "unenhanced_sommerfeld_coefficient_mJ_per_K2_per_mol_of_atoms": 1.14, "density_g_per_cm3": 10.57, "volume_Å3_per_atom": 18.17, "magnetic_order": "none", "formation_energy_with_spin_orbit_eV_per_atom": -1.049, "band_gap_with_spin_orbit_eV": 0.0, "states_at_fermi_level_with_spin_orbit_per_eV_per_atom": 0.49, "dimensions_of_bonding": 3, "is_polar": false, "nearest_neighbours_Å": {"Pt–Si": 2.33, "Pt–In": 2.63, "Y–Pt": 3.15}, "neighbours": {"Y": "8 Pt (4 at 3.15 and 4 at 3.27 Å), 6 Si (4 at 3.17 and 2 at 3.44 Å) and 2 In at 3.44 Å [1 more Si at 3.85 Å]", "Pt1 and Pt2": "4 Si at 2.46 Å, 4 Pt at 2.94 Å and 4 Y at 3.27 Å", "Pt3": "3 Si (1 at 2.33 and 2 at 2.63 Å), 2 In at 2.63 Å and 4 Y at 3.15 Å", "In": "4 Pt at 2.63 Å, 4 Si at 2.94 Å and 4 Y at 3.44 Å [distorted cuboctahedron]", "Si1": "4 Pt at 2.63 Å, 4 In at 2.94 Å and 4 Y at 3.44 Å [distorted cuboctahedron]", "Si2": "5 Pt (1 at 2.33 and 4 at 2.46 Å) and 4 Y at 3.17 Å"}, "shortest_distances_of_other_pairs_Å": {"Si–Si": 3.96}, "lowest_mixture_of_other_formulas": [{"formula": "YPt2Si2", "space_group": "P4/nmm", "share_of_atoms": 0.5, "formation_energy_eV_per_atom": -1.167, "structure_is_from": "the Materials Project"}, {"formula": "Y2Pt3Si2", "space_group": "Pbam", "share_of_atoms": 0.35, "formation_energy_eV_per_atom": -1.297, "structure_is_by_analogy": true}, {"formula": "PtIn2", "space_group": "Fm-3m", "share_of_atoms": 0.15, "formation_energy_eV_per_atom": -0.608, "structure_is_from": "the Materials Project"}], "energy_above_that_mixture_meV_per_atom": 66}, "notes_on_the_results": {"notes": ["No lower state came from starting with parallel or opposed spins."]}, "run_times": {"relaxation_and_ground_state": ["The learned potential PET-MAD, first guess at the structure, which DFT may not use (10 atoms): 13 s on 4 vCPUs (Intel Xeon).", "Our DFT code, r²SCAN single point, 9 runs (10 atoms): from 8 s (216 k-points, light settings) to 30 s (196 k-points, spin-polarised, light settings) on 4 vCPUs (AMD EPYC), summing to 2.5 min.", "Our DFT code, r²SCAN single point, 3 runs (20 atoms, spin-polarised, light settings): from 17 s (98 k-points) to 26 s (128 k-points) on 16 vCPUs, summing to 67 s.", "Our DFT code, r²SCAN relaxation (10 atoms, 200 k-points, 5 steps): 22 s on 4 vCPUs (AMD EPYC).", "Our DFT code, r²SCAN single point with band energies (10 atoms, 256 k-points, bands at 126 k-points): 9 s on 16 vCPUs (AMD EPYC).", "Our DFT code, r²SCAN single point with density of states (10 atoms, 147 k-points, 1,176-point k-mesh for the density of states): 21 s on 4 vCPUs (AMD EPYC).", "Our DFT code, r²SCAN+SOC single point with density of states (10 atoms, 147 k-points, 1,176-point k-mesh for the density of states): 29 s on 16 vCPUs (AMD EPYC).", "Together these used 42 vCPU-minutes."]}}